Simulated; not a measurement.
{"formula": "MoTe2", "space_group": "P6_3/mmc", "property": "a dopant's or impurity's charge states, levels and formation energy", "of": {"defect": "Be on Mo's site"}, "series": ["Guests on Mo's site in MoTe2 (P6_3/mmc)", "Be on Mo's site in different crystals"], "results": {"r²SCAN+rVV10": {"method": {"name": "r²SCAN+rVV10 supercell at one k-point, searched from several starting structures in PBEsol, corrected for its size, and set against HSE06's band edges, with the energies of the states that are stable or nearly so from a larger supercell of 114 atoms at four k-points", "program": "VASP 6.6.1 for the supercells and the alignment of the band edges, and our DFT code for the host's permittivities, gap in HSE06 and competing phases, with our own scripts for the search, the relaxations and the size correction", "known_error": "As it's run here, against 16 measured levels of s and p elements on a site (12 in Si or Ge), this method was 0.09 eV off on average, or 7% of the gap (34% at worst), where guessing mid-gap is 31% off. That passed our mark. It gave no value for 2 more. The tests of the method as it's run here weren't blind: the calculation, and our rules for which values count, were refined after results on those cases had been seen, though nothing was fitted to them. Formation energies were checked only for 8 interstitial 3d metals in Si, and were 0.43 eV (16%) from measured ones on average, and mostly too low.", "formation_energies": "They are VASP's, all raised by 0.01 eV, which is our DFT code's difference from it on single points at a charge of −1, each with its own elements. That is because VASP's PAW files here are lighter."}, "values": {"host_band_gap_in_HSE06_eV": 1.19, "stable_charges": null, "transition_levels": [{"charges": "+1/0", "above_valence_band_eV": null, "below_conduction_band_eV": null}, {"charges": "0/-1", "above_valence_band_eV": null, "below_conduction_band_eV": null}, {"charges": "-1/-2", "above_valence_band_eV": 0.8, "below_conduction_band_eV": 0.39}], "formation_energy_with_fermi_level_at_valence_band_top_eV": {"+2": 2.96, "+1": 2.84, "0": null, "-1": 3.63, "-2": 4.43}, "formation_energy_with_fermi_level_in_mid_gap_eV": null, "growth_for_these_energies": {"favours_the_defect": "most", "chemical_potentials_from_elements_at_0_K_eV": {"Be": -0.92, "Mo": -0.92}, "in_equilibrium_with": ["elemental Te", "solid BeTe from the Materials Project"]}, "unpaired_electrons": {"+1": null, "0": null, "-1": null, "-2": 2}, "capture_of_a_carrier": {"check_of_the_relaxation_energy": {"method": "r²SCAN+rVV10 in VASP, on its own structures, corrected for each cell's size", "in_the_first_supercell_at_one_k_point_eV": 0.06, "in_114_atoms_with_four_k_points_eV": 0.06}, "charge_before": -2, "captures": "hole", "zero_phonon_line_eV": 0.8, "relaxation_energy_eV": 0.06, "mean_phonon_energy_meV": null, "huang_rhys_factor": null, "classical_barrier_to_nonradiative_capture_eV": null, "emission_peak_if_radiative_eV": 0.74, "emission_width_at_300_K_eV": 0.13}}, "bader_charges": {"method": "Bader's partition of r²SCAN+rVV10's density in our DFT code, on VASP's structures and spins, in units of e. They are usually much smaller than formal charges.", "by_the_cell's_charge": {"+1": {"guest": 1.37, "atom_that_it_replaces": 0.68, "nearest_neighbours": [{"element": "Mo", "count": 2, "mean_charge": 0.57, "in_the_perfect_crystal": 0.68}, {"element": "Te", "count": 4, "mean_charge": -0.5, "in_the_perfect_crystal": -0.34}]}, "0": {"guest": 1.39, "atom_that_it_replaces": 0.68, "nearest_neighbours": [{"element": "Mo", "count": 2, "mean_charge": 0.59, "in_the_perfect_crystal": 0.68}, {"element": "Te", "count": 4, "mean_charge": -0.59, "in_the_perfect_crystal": -0.34}]}, "−1": {"guest": 1.44, "atom_that_it_replaces": 0.68, "nearest_neighbours": [{"element": "Mo", "count": 2, "mean_charge": 0.51, "in_the_perfect_crystal": 0.68}, {"element": "Te", "count": 4, "mean_charge": -0.59, "in_the_perfect_crystal": -0.34}]}, "−2": {"guest": 1.42, "atom_that_it_replaces": 0.68, "nearest_neighbours": [{"element": "Mo", "count": 2, "mean_charge": 0.53, "in_the_perfect_crystal": 0.68}, {"element": "Te", "count": 4, "mean_charge": -0.64, "in_the_perfect_crystal": -0.34}]}, "−3": {"guest": 1.44, "atom_that_it_replaces": 0.68, "nearest_neighbours": [{"element": "Mo", "count": 2, "mean_charge": 0.48, "in_the_perfect_crystal": 0.68}, {"element": "Te", "count": 4, "mean_charge": -0.64, "in_the_perfect_crystal": -0.34}]}}}, "second_code": {"method": "Our DFT code repeated the stable states in r²SCAN+rVV10 as single points on VASP's structures and spins, with its own PAW files and its own energies of the elements. It then searched each for a lower electronic state, with the spin free and the atoms held. The structures, the band edges, any change in a larger supercell and any hydrogen-like estimate are taken from the first calculation, so those aren't checked.", "levels_above_valence_band": {"(−1/−2)": {"VASP_eV": 0.8, "dft_eV": 0.8, "difference_as_percent_of_the_gap": 0.0}}, "search_by_charge": {"+1": "It found no state more than 0.05 eV lower.", "0": "It found no state more than 0.05 eV lower.", "−1": "It found no state more than 0.05 eV lower.", "−2": "It found no state more than 0.05 eV lower.", "−3": "It found no state more than 0.05 eV lower."}}}, "HSE06": {"method": {"name": "HSE06 supercell at one k-point, with the atoms relaxed from where r²SCAN+rVV10 left them after a search in PBEsol, and also from where the other hybrid did, and from its own state with a further hole, and corrected for its size, with r²SCAN+rVV10's changes of energy in a larger supercell of 114 atoms at four k-points", "program": "Our DFT code, after the semilocal runs in VASP 6.6.1, with our own scripts for the search, the relaxations and the size correction", "known_error": "As it's run here, against 18 measured levels of s and p elements on a site (13 in Si or Ge), this method was 0.08 eV off on average, or 9% of the gap (36% at worst), and mostly too high, where guessing mid-gap is 32% off. That passed our mark. The tests of the method as it's run here weren't blind: the calculation, and our rules for which values count, were refined after results on those cases had been seen, though nothing was fitted to them."}, "values": {"host_band_gap_eV": 1.21, "stable_charges": null, "transition_levels": [{"charges": "+1/0", "above_valence_band_eV": null, "below_conduction_band_eV": null}, {"charges": "0/-1", "above_valence_band_eV": null, "below_conduction_band_eV": null}, {"charges": "-1/-2", "above_valence_band_eV": null, "below_conduction_band_eV": null}]}}, "DD-RSH-CAM": {"method": {"name": "DD-RSH-CAM supercell at one k-point, with the atoms relaxed from where r²SCAN+rVV10 left them after a search in PBEsol, and also from where the other hybrid did, and corrected for its size, with r²SCAN+rVV10's changes of energy in a larger supercell of 114 atoms at four k-points", "program": "Our DFT code, after the semilocal runs in VASP 6.6.1, with our own scripts for the search, the relaxations and the size correction", "known_error": "As it's run here, against 16 measured levels of s and p elements on a site (13 in Si or Ge), this method was 0.10 eV off on average, or 10% of the gap (42% at worst), and mostly too high, where guessing mid-gap is 31% off. That passed our mark. It gave no value for 2 more. The tests of the method as it's run here weren't blind: the calculation, and our rules for which values count, were refined after results on those cases had been seen, though nothing was fitted to them."}, "values": {"host_band_gap_eV": 1.14, "stable_charges": null, "transition_levels": [{"charges": "+1/0", "above_valence_band_eV": null, "below_conduction_band_eV": null}, {"charges": "0/-1", "above_valence_band_eV": null, "below_conduction_band_eV": null}, {"charges": "-1/-2", "above_valence_band_eV": null, "below_conduction_band_eV": null}]}}}, "agreement": "This defect has settled charges or levels only in r²SCAN+rVV10, so no other functional confirms them. At a charge of 0 their spins differ, with a net moment of 0 μB in r²SCAN+rVV10, 0 μB in HSE06 and 2 μB in DD-RSH-CAM. At a charge of −1 their spins differ, with a net moment of 3 μB in r²SCAN+rVV10, 1 μB in HSE06 and 1 μB in DD-RSH-CAM.", "explaining_quantities": {"about": "These are for the first supercell, and the charges that came out stable, except those whose energy is only an estimate. Each functional relaxes from the last one's structure, and stops once it's predicted to gain under 8 meV more (16 in r²SCAN, after its first step), so distances may be a few hundredths of an Å off its own minimum, or still the last one's. One k-point can split bonds that should be equal, by as much as 6% for a soft centre in a narrow gap, and so a splitting of that size doesn't show a real distortion. A guest's move off its site may be false too. Orbitals are Kohn–Sham ones at the supercell's one k-point, which misses the band edges, and count from that functional's own valence-band top with no correction for the cell's charge, so they aren't transition levels. The nearest atoms needn't all be bonded.", "host_band_edges_on_r²SCAN+rVV10's_structure_with_the_mean_potentials_aligned": {"r²SCAN+rVV10": {"valence_band_top_eV": 0.0, "conduction_band_bottom_eV": 0.86}, "HSE06": {"valence_band_top_eV": -0.25, "conduction_band_bottom_eV": 0.94}}, "host_static_permittivity_in_r²SCAN_principal_values": [8.9, 20.4, 20.4], "r²SCAN+rVV10": {"moments_and_shares": "within VASP's atomic spheres", "nearest_atoms_of_the_replaced_atom_Å": {"Te": [2.71, 2.71, 2.72, 2.72, 2.72, 2.72]}, "by_charge": {"+1": {"is_settled": false, "nearest_atoms_Å": {"Te": [2.5, 2.51, 2.58, 2.59], "Mo": [2.6, 2.62]}, "guest_off_its_site_Å": 1.35, "largest_move_of_a_host_atom_Å": 0.4, "the_cell's_moment_μB": 1, "moment_on_the_guest_μB": -0.01, "highest_filled_orbital": {"eV": -0.12, "percent_on_the_guest": 3}, "lowest_empty_orbital": {"eV": 0.03, "percent_on_the_guest": 1}}, "0": {"is_settled": false, "nearest_atoms_Å": {"Te": [2.55, 2.55, 2.55, 2.55], "Mo": [2.64, 2.66]}, "guest_off_its_site_Å": 1.23, "largest_move_of_a_host_atom_Å": 0.35, "the_cell's_moment_μB": 0, "highest_filled_orbital": {"eV": 0.05, "percent_on_the_guest": 1}, "lowest_empty_orbital": {"eV": 0.44, "percent_on_the_guest": 0}}, "-1": {"is_settled": false, "nearest_atoms_Å": {"Te": [2.49, 2.49, 2.53, 2.54], "Mo": [2.55, 2.6]}, "guest_off_its_site_Å": 1.33, "largest_move_of_a_host_atom_Å": 0.14, "the_cell's_moment_μB": 3, "moment_on_the_guest_μB": 0.01, "highest_filled_orbital": {"eV": 0.32, "percent_on_the_guest": 0}, "lowest_empty_orbital": {"eV": 0.61, "percent_on_the_guest": 1}}, "-2": {"is_settled": false, "nearest_atoms_Å": {"Te": [2.53, 2.53, 2.53, 2.55], "Mo": [2.61, 2.63]}, "guest_off_its_site_Å": 1.32, "largest_move_of_a_host_atom_Å": 0.2, "the_cell's_moment_μB": 2, "moment_on_the_guest_μB": 0.02, "highest_filled_orbital": {"eV": 0.45, "percent_on_the_guest": 0}, "lowest_empty_orbital": {"eV": 0.9, "percent_on_the_guest": 1}}, "-3": {"is_settled": false, "no_atom_moved_in_this_functional": true, "nearest_atoms_Å": {"Te": [2.51, 2.51, 2.52, 2.53], "Mo": [2.55, 2.62]}, "guest_off_its_site_Å": 1.32, "largest_move_of_a_host_atom_Å": 0.2, "the_cell's_moment_μB": 1, "moment_on_the_guest_μB": 0.01, "highest_filled_orbital": {"eV": 0.69, "percent_on_the_guest": 1}, "lowest_empty_orbital": {"eV": 0.98, "percent_on_the_guest": 0}}}}, "HSE06": {"moments_and_shares": "Hirshfeld's and Voronoi's, in our DFT code", "nearest_atoms_of_the_replaced_atom_Å": {"Te": [2.7, 2.7, 2.71, 2.71, 2.71, 2.71]}, "by_charge": {"+1": {"is_settled": false, "nearest_atoms_Å": {"Te": [2.49, 2.49, 2.55, 2.55], "Mo": [2.6, 2.62]}, "guest_off_its_site_Å": 1.34, "largest_move_of_a_host_atom_Å": 0.4, "the_cell's_moment_μB": 1, "moment_on_the_guest_μB": 0.01, "highest_filled_orbital": {"eV": -0.2, "percent_on_the_guest": 2}, "lowest_empty_orbital": {"eV": 0.28, "percent_on_the_guest": 5}}, "0": {"is_settled": false, "nearest_atoms_Å": {"Te": [2.53, 2.53, 2.54, 2.54], "Mo": [2.64, 2.66]}, "guest_off_its_site_Å": 1.22, "largest_move_of_a_host_atom_Å": 0.37, "the_cell's_moment_μB": 0, "highest_filled_orbital": {"eV": 0.02, "percent_on_the_guest": 5}, "lowest_empty_orbital": {"eV": 0.83, "percent_on_the_guest": 2}}, "-1": {"is_settled": false, "nearest_atoms_Å": {"Te": [2.45, 2.46, 2.51, 2.53], "Mo": [2.49, 2.6]}, "guest_off_its_site_Å": 1.41, "largest_move_of_a_host_atom_Å": 0.18, "the_cell's_moment_μB": 1, "moment_on_the_guest_μB": 0.02, "highest_filled_orbital": {"eV": 0.18, "percent_on_the_guest": 4}, "lowest_empty_orbital": {"eV": 0.86, "percent_on_the_guest": 3}}, "-2": {"is_settled": false, "nearest_atoms_Å": {"Te": [2.52, 2.52, 2.52, 2.53], "Mo": [2.61, 2.63]}, "guest_off_its_site_Å": 1.31, "largest_move_of_a_host_atom_Å": 0.19, "the_cell's_moment_μB": 2, "moment_on_the_guest_μB": 0.03, "highest_filled_orbital": {"eV": 0.51, "percent_on_the_guest": 3}, "lowest_empty_orbital": {"eV": 1.28, "percent_on_the_guest": 1}}, "-3": {"is_settled": false, "nearest_atoms_Å": {"Te": [2.49, 2.49, 2.5, 2.51], "Mo": [2.56, 2.62]}, "guest_off_its_site_Å": 1.31, "largest_move_of_a_host_atom_Å": 0.2, "the_cell's_moment_μB": 1, "moment_on_the_guest_μB": 0.01, "highest_filled_orbital": {"eV": 0.82, "percent_on_the_guest": 2}, "lowest_empty_orbital": {"eV": 1.39, "percent_on_the_guest": 0}}}}, "DD-RSH-CAM": {"moments_and_shares": "Hirshfeld's and Voronoi's, in our DFT code", "nearest_atoms_of_the_replaced_atom_Å": {"Te": [2.7, 2.7, 2.71, 2.71, 2.71, 2.71]}, "by_charge": {"+1": {"is_settled": false, "nearest_atoms_Å": {"Te": [2.5, 2.5, 2.55, 2.56], "Mo": [2.6, 2.62]}, "guest_off_its_site_Å": 1.35, "largest_move_of_a_host_atom_Å": 0.38, "the_cell's_moment_μB": 1, "moment_on_the_guest_μB": 0.01, "highest_filled_orbital": {"eV": -0.18, "percent_on_the_guest": 2}, "lowest_empty_orbital": {"eV": 0.28, "percent_on_the_guest": 5}}, "0": {"is_settled": false, "nearest_atoms_Å": {"Te": [2.53, 2.53, 2.54, 2.55], "Mo": [2.64, 2.66]}, "guest_off_its_site_Å": 1.3, "largest_move_of_a_host_atom_Å": 0.37, "the_cell's_moment_μB": 2, "moment_on_the_guest_μB": 0.01, "highest_filled_orbital": {"eV": 0.08, "percent_on_the_guest": 5}, "lowest_empty_orbital": {"eV": 0.7, "percent_on_the_guest": 3}}, "-1": {"is_settled": false, "nearest_atoms_Å": {"Te": [2.46, 2.46, 2.52, 2.54], "Mo": [2.49, 2.6]}, "guest_off_its_site_Å": 1.42, "largest_move_of_a_host_atom_Å": 0.18, "the_cell's_moment_μB": 1, "moment_on_the_guest_μB": 0.02, "highest_filled_orbital": {"eV": 0.18, "percent_on_the_guest": 4}, "lowest_empty_orbital": {"eV": 0.82, "percent_on_the_guest": 3}}, "-2": {"is_settled": false, "nearest_atoms_Å": {"Te": [2.52, 2.52, 2.52, 2.53], "Mo": [2.61, 2.63]}, "guest_off_its_site_Å": 1.31, "largest_move_of_a_host_atom_Å": 0.19, "the_cell's_moment_μB": 2, "moment_on_the_guest_μB": 0.03, "highest_filled_orbital": {"eV": 0.51, "percent_on_the_guest": 2}, "lowest_empty_orbital": {"eV": 1.19, "percent_on_the_guest": 1}}, "-3": {"is_settled": false, "nearest_atoms_Å": {"Te": [2.5, 2.5, 2.51, 2.51], "Mo": [2.55, 2.62]}, "guest_off_its_site_Å": 1.33, "largest_move_of_a_host_atom_Å": 0.2, "the_cell's_moment_μB": 1, "moment_on_the_guest_μB": 0.01, "highest_filled_orbital": {"eV": 0.76, "percent_on_the_guest": 2}, "lowest_empty_orbital": {"eV": 1.31, "percent_on_the_guest": 1}}}}}, "structure": {"host": {"relaxed_in": "r²SCAN+rVV10", "relaxed_by": "our DFT code", "cell": {"a": 3.542, "c": 14.181}, "sites": [["Mo", "2c", "1/3", "2/3", 0.25], ["Te", "4f", "1/3", "2/3", 0.6235]], "starting_structure": "a measured one from the Crystallography Open Database"}, "defect_in_r²SCAN+rVV10": {"supercell_vectors_Å": [[10.627, 0.0, 0.0], [5.313, 9.203, 0.0], [0.0, 0.0, 14.181]], "the_16_nearest_atoms_from_the_guest_by_charge_Å": {"+1, not settled": [["Te", -1.21, 1.43, 1.66], ["Te", 0.64, -1.77, 1.66], ["Te", 0.6, -1.75, -1.8], ["Te", -1.21, 1.4, -1.82], ["Mo", 0.59, 2.53, -0.09], ["Mo", 2.5, -0.76, -0.09], ["Te", 2.41, 1.38, 1.63], ["Te", 2.39, 1.38, -1.82], ["Te", -2.85, -1.66, 1.32], ["Te", -2.86, -1.66, -1.55], ["Mo", -3.04, 2.56, -0.1], ["Mo", 0.7, -3.93, -0.1], ["Te", 0.59, 4.46, 1.79], ["Te", 4.15, -1.72, 1.8], ["Te", 0.57, 4.44, -1.99], ["Te", 4.13, -1.73, -2.0]], "0, not settled": [["Te", -1.11, 1.47, 1.76], ["Te", 0.72, -1.71, 1.75], ["Te", 0.72, -1.71, -1.75], ["Te", -1.1, 1.48, -1.77], ["Mo", 0.71, 2.54, 0.0], ["Mo", 2.58, -0.67, 0.0], ["Te", 2.51, 1.44, 1.74], ["Te", 2.51, 1.44, -1.75], ["Te", -2.73, -1.6, 1.46], ["Te", -2.73, -1.6, -1.46], ["Mo", -2.92, 2.63, 0.0], ["Mo", 0.82, -3.87, -0.01], ["Mo", -4.78, -0.59, 0.0], ["Mo", -2.86, -3.88, 0.0], ["Te", 0.68, 4.49, 1.86], ["Te", 0.68, 4.49, -1.86]], "-1, not settled": [["Te", 1.08, 1.36, 1.78], ["Te", 1.08, 1.37, -1.78], ["Te", -0.57, -1.76, -1.73], ["Te", -0.57, -1.76, 1.75], ["Mo", -0.73, 2.45, 0.01], ["Mo", -2.49, -0.75, 0.01], ["Te", -2.45, 1.32, -1.79], ["Te", -2.44, 1.32, 1.8], ["Mo", 2.87, 2.46, 0.01], ["Te", 2.9, -1.81, -1.72], ["Te", 2.9, -1.81, 1.75], ["Mo", -0.7, -3.88, 0.01], ["Mo", -4.21, 2.31, 0.01], ["Mo", 4.74, -0.84, 0.01], ["Te", -0.63, 4.4, 1.85], ["Te", -0.63, 4.41, -1.84]], "-2, not settled": [["Te", 0.63, -1.72, -1.75], ["Te", -1.14, 1.41, -1.76], ["Te", -1.15, 1.39, 1.78], ["Te", 0.62, -1.72, 1.78], ["Mo", 0.62, 2.53, 0.02], ["Mo", 2.52, -0.76, 0.02], ["Te", 2.41, 1.37, -1.72], ["Te", 2.4, 1.37, 1.76], ["Te", -2.84, -1.67, -1.58], ["Te", -2.88, -1.69, 1.68], ["Mo", -2.91, 2.52, 0.02], ["Mo", 0.7, -3.83, 0.02], ["Mo", -2.94, -3.85, 0.03], ["Mo", -4.79, -0.7, 0.03], ["Mo", 4.22, 2.42, 0.02], ["Te", 0.64, 4.48, -1.84]], "-3, not settled": [["Te", 1.14, 1.38, -1.75], ["Te", -0.56, -1.72, 1.73], ["Te", -0.59, -1.73, -1.73], ["Te", 1.14, 1.38, 1.79], ["Mo", -0.63, 2.47, 0.01], ["Mo", -2.51, -0.75, 0.01], ["Te", -2.4, 1.35, -1.75], ["Te", -2.4, 1.34, 1.77], ["Te", 2.89, -1.76, -1.73], ["Te", 2.91, -1.76, 1.78], ["Mo", 2.88, 2.54, 0.02], ["Mo", -0.64, -3.89, 0.01], ["Mo", -4.19, 2.35, 0.02], ["Mo", 2.9, -3.84, 0.02], ["Te", -0.62, 4.45, -1.79], ["Mo", 4.76, -0.88, 0.03]]}}}, "notes": {"on all the methods": ["Charges from +2 to −4 were calculated, in a supercell of 54 atoms whose images lie 10.6 Å apart. There, at one mean-value k-point, away from Γ, VASP relaxed 129 defect structures with PBEsol, and then, with r²SCAN+rVV10, the best at each charge that the defect held. A relaxation stops, often at its first step in the second functional, once it is predicted to gain under 4 meV more in the first or 8 meV in the second (16 after its first step), and that gain is counted. One that runs out of steps may have up to 50 meV left. The size correction (after Kumagai and Oba) uses a static permittivity of 9 to 20 by axis. That correction takes the crystal as uniform, and served for the search's comparisons of sites, structures and spins in PBEsol and r²SCAN+rVV10, and for relaxation energies. For the formation energies and levels it was then replaced, in each functional and supercell, by a like correction for a Gaussian charge in a stack of dielectric slabs, one for each layer, with 0.5 Å of vacuum between them and the same overall permittivities. That includes a dipole across the nearest gap between layers, whose size was matched to the far atoms' potentials. None of the tests against measurements used the slabs. Of the structures in PBEsol, 84 began from random distortions, at charges of +2, +1, 0, −1, −2, −3 and −4. Where PBEsol left other forms near the best there, the lowest few were relaxed in r²SCAN+rVV10 too. That stage found no clearly lower state that is counted. Since the first supercell's size can decide between close structures, two more of them, at a charge of −1, were relaxed in r²SCAN+rVV10 in a larger one too. So were three that came of relaxing a winner's structure at a nearby charge in the first supercell, at charges of +1, 0 and −2. For the charge −1 such a structure lies 0.10 eV (9% of HSE06's gap) below the earlier choice there, and 0.05 eV above it in the first supercell. It takes that one's place in both cells, in another spin that lowers it further in the first. Of those, one gave no usable comparison. A structure that was replaced didn't go on to the hybrids, in which it could be the lower.", "Only the nearest neighbours are listed, so longer bonds may be left out.", "Every value leaves out spin–orbit coupling, which in r²SCAN+rVV10 hardly changes the host's gap.", "The host was relaxed with its symmetry kept. On a coarser k-mesh that both codes took, VASP's gap with the supercell's PAW files differs from our DFT code's in HSE06 by −0.004 eV (−0.3%), and in DD-RSH-CAM by +0.008 eV (+0.7%).", "DD-RSH-CAM's share of exact exchange comes from the electronic permittivity in r²SCAN, and wasn't made self-consistent. Fitted to the screening in the random-phase approximation on r²SCAN's bands, its inverse range is 1.32 Å⁻¹.", "The search can still miss a lower structure. In 91 settled defects of a random sample, twelve further random starting structures at each charge that they held lowered the least energy at some Fermi level by over 0.1 eV in 11, in r²SCAN's first supercell. The median of those falls was 0.4 eV (17% of the gap), and the largest 1.9 eV. Counting unstable charges too, 27 of 424 states fell by over 0.1 eV. This record's values include no such further random structures.", "To scale any error here, 0.1 eV is 8.4% of this crystal's gap in HSE06. The tests and other runs of ours that the methods' notes cite mostly used earlier builds of the programs."], "on r²SCAN+rVV10": ["Aligned by the mean electrostatic potential, HSE06's valence-band top lies 0.25 eV below r²SCAN+rVV10's, and its conduction-band bottom 0.08 eV above r²SCAN+rVV10's, whose gap is 0.86 eV with the supercell's settings. Unless it is said below, a deep level stays put while those edges move, so its depth changes by that edge's shift.", "With r²SCAN+rVV10, VASP also relaxed the states that are stable or nearly so in a larger supercell, of 114 atoms whose images lie 15.4 Å apart, and corrected them likewise. That changed their energies by +0.23 eV at +2, +0.05 eV at +1, −0.04 eV at −1, −0.03 eV at −2 and −0.19 eV at −3. In that cell they and the perfect crystal were last relaxed with four k-points in place of one, which by itself changed their energies by up to 0.02 eV. One more state was run in that cell, but at a charge of 0, a filled level lies too near an empty one there to be sure that it holds its electrons, so its energy is less sure. The results include those changes, while the structures and the relaxation that follows a capture are the first cell's. Any other charge takes the change of the nearest one that was repeated, or of that one's earlier structure where the larger cell chose another. Counting from the valence-band top, and with the structures that the larger cell chose, the first cell alone gave (+2/+1) at 0.05 eV; (+1/0) at 0.25 eV; (0/−1) at 0.64 eV; (−1/−2) at 0.78 eV. Not all of that is settled. A still larger cell might move (0/−1) and (−2/−3) by up to as much again, either way.", "Where one more hole or electron leaves the structure and the other spins much as they were, the number of such carriers that are taken to move with their band edge grows by at most one, and beyond the stable charges it doesn't fall. ", "At a charge of −2, with two unpaired electrons and 69% of the atoms' spin on three Mo and two Te, it has 4 Te at 2.54 Å and 2 Mo at 2.62 Å, where Mo had 6 Te at 2.72 Å (of which 2 Te are now 3.65 to 3.74 Å away), and lies 1.3 Å off the site. At a charge of −1, with three unpaired electrons and 51% of the atoms' spin on three Mo, it has 4 Te at 2.49 to 2.54 Å and 2 Mo at 2.55 to 2.60 Å, where Mo had 6 Te at 2.72 Å (of which 2 Te are now 3.83 Å away), and lies 1.3 Å off the site. At a charge of −3, with one unpaired electron and 53% of the atoms' spin on two Mo, it has 4 Te at 2.52 Å and 2 Mo at 2.55 to 2.62 Å, where Mo had 6 Te at 2.72 Å (of which 2 Te are now 3.79 to 3.84 Å away), and lies 1.3 Å off the site. At a charge of 0, it has 4 Te at 2.55 Å and 2 Mo at 2.65 Å, where Mo had 6 Te at 2.72 Å (of which 2 Te are now 3.49 Å away), and lies 1.2 Å off the site. At a charge of +1, with one unpaired electron and 71% of the atoms' spin on four Te and two Mo, it has 4 Te at 2.50 to 2.59 Å and 2 Mo at 2.61 Å, where Mo had 6 Te at 2.72 Å (of which 2 Te are now 3.55 to 3.66 Å away), and lies 1.3 Å off the site.", "At a charge of −2 the defect can capture a hole from the valence-band top, which frees 0.80 eV. The atoms then move, by 2.4 amu^½ Å in mass-weighted distance, and give 0.06 eV to phonons, so the emission peaks at 0.74 eV. They relax too little within the cell for the phonons' energy to be told from noise, but by a classical estimate the band is 0.13 eV wide at half its height at 300 K. As it came, that energy is 17 meV, for a Huang–Rhys factor of 3.4, which is only for information. The two states' parabolas cross 2.3 eV up, which is the classical barrier to capture without light. Any error in HSE06's gap passes into these energies. With so little relaxation the barrier can't be told from noise either. In our tests of an earlier version of this method in GaN, emission peaks were 0.15 to 0.9 eV too low, or 4 to 26% of its gap.", "Each layer's mean position in its plane was held, since in a supercell one defect can make whole layers slide, as it couldn't in a large crystal. The spin isn't settled, since in the first supercell, with three unpaired electrons the charge of +1 lies only about 0.02 eV higher than with one; and with two unpaired electrons the charge of 0 lies only about 0.03 eV higher than with none; and with one unpaired electron the charge of −1 lies only about 0.05 eV higher than with three.", "At a charge of −3 the last electron lies on the host, is repelled by the defect, and is bound by less than the conduction-band bottom moves from r²SCAN to HSE06, so that charge isn't counted. At a charge of 0 the larger supercell gave no usable energy for its lowest state, so that charge's energy and levels aren't settled. That charge may be the lowest in mid-gap, so the energy there isn't settled. Whether a charge more negative than −2 is stable isn't known, since that turns on an energy that this method can't give.", "These numbers aren't settled, and are only for information. The charges that came out stable are +1, 0, −1, −2 and −3. With the Fermi level at the valence-band top, the formation energy came out at 3.13 eV at a charge of 0, 5.58 eV at −3 and 7.13 eV at −4. Counted from the valence-band top, the runs put the level (+1/0) at 0.29 eV, the level (0/−1) at 0.51 eV and the level (−2/−3) at 1.15 eV. In mid-gap the formation energy came out at 3.04 eV.", "The chemical potentials rest on energies at 0 K in r²SCAN+rVV10, by our DFT code, of the elements, the host and any competing phases, each relaxed within its symmetry and searched for lower magnetic states in small cells. Those phases were picked from lists of known and predicted crystals by earlier calculations and learned potentials' estimates, so one may have been missed. Unmeasured cells that seem to be only the host with a little of the guest weren't counted.", "This Be has no valence electron left to give once the defect's charge is −2, so at 0 the further holes are on the host's atoms."], "on HSE06": ["Our DFT code then relaxed the perfect cell and twelve of the defect's structures in HSE06, on the same lattice but without dispersion forces. The perfect cell's atoms moved by up to 0.02 Å, which gained 0.13 eV, and the defect's structures were given the same moves beforehand. The valence-band top and the gap of 1.21 eV are HSE06's by our DFT code for the crystal's own cell, whose atoms were relaxed likewise, but on a k-mesh and with its symmetry kept. That widened the gap by 0.02 eV.", "The study in r²SCAN has these doubts. At a charge of −3 the last electron lies on the host, is repelled by the defect, and is bound by less than the conduction-band bottom moves from r²SCAN to HSE06, so that charge isn't counted. At a charge of 0 the larger supercell gave no usable energy for its lowest state, so that charge's energy and levels aren't settled. That charge may be the lowest in mid-gap, so the energy there isn't settled. Whether a charge more negative than −2 is stable isn't known, since that turns on an energy that this method can't give. But for a further hole, the hybrid started only from its structures and what those became in the other hybrid, so a level beside a charge of 0 isn't settled here either.", "A charge of −3 isn't counted, since in r²SCAN the last carrier at −3 lies on the host, and is repelled by the defect.", "At each structure's end our DFT code searched for a lower electronic state, with the net spin free. The atoms were held in that search, so it can miss a state that is lower only once they have moved. At a charge of +2 the state that counts is that search's, with opposed moments and no net spin, and lies 0.08 eV below the state with no net spin from which the search began, which is part of its gain on relaxing. At a charge of 0 the state that counts is that search's, with opposed moments and no net spin, and lies 0.05 eV below the state with no net spin from which the search began, which is part of its gain on relaxing. At a charge of −4 that search didn't finish.", "At a charge of 0 the defect was also relaxed from the structure and spin that it first had in DD-RSH-CAM, which gave no clearly lower state that it holds tightly. At a charge of −1 the defect was also relaxed from this hybrid's state at a charge of −2, with a further hole put on another Te nearby, which gave no clearly lower state with that hole trapped.", "With r²SCAN+rVV10, VASP also relaxed the states that are stable or nearly so in a larger supercell, of 114 atoms whose images lie 15.4 Å apart, and corrected them likewise. That changed their energies by +0.23 eV at +2, +0.05 eV at +1, −0.04 eV at −1, −0.03 eV at −2 and −0.19 eV at −3. In that cell they and the perfect crystal were last relaxed with four k-points in place of one, which by itself changed their energies by up to 0.02 eV. One more state was run in that cell, but at a charge of 0, a filled level lies too near an empty one there to be sure that it holds its electrons, so its energy is less sure. HSE06 wasn't run in that cell, and its energies at those charges are given the same changes. A still larger cell might move a level by up to as much again, either way. Any other charge takes the change of the nearest one that was repeated, or of that one's earlier structure where the larger cell chose another.", "As the Fermi level rises through the gap, the defect's charge seems to go from +1 to 0, then −1, then −2, then −3. (+1/0) isn't settled, and came out 0.17 eV above the valence-band top and 1.04 eV below the conduction-band bottom. (0/−1) isn't settled, and came out 0.39 eV above the valence-band top and 0.82 eV below the conduction-band bottom. (−1/−2) isn't settled, and came out 0.69 eV above the valence-band top and 0.52 eV below the conduction-band bottom. (−2/−3) isn't settled, and came out 1.11 eV above the valence-band top and 0.10 eV below the conduction-band bottom.", "Counting from the valence-band top, the study from r²SCAN+rVV10's energies, in HSE06's gap of 1.19 eV on r²SCAN's structure, has (+1/0) at 0.29 eV; (0/−1) at 0.50 eV; (−1/−2) at 0.80 eV; (−2/−3) at 1.15 eV. Not all of that study's levels are settled.", "At a charge of −2, with two unpaired electrons and 78% of the atoms' spin on four Mo and two Te, it has 4 Te at 2.52 Å and 2 Mo at 2.62 Å, where Mo had 6 Te at 2.71 Å (of which 2 Te are now 3.66 to 3.71 Å away), and lies 1.3 Å off the site. At a charge of −1, with one unpaired electron and 74% of the atoms' spin on five Mo and two Te, it has 4 Te at 2.45 to 2.53 Å and 2 Mo at 2.49 to 2.60 Å, where Mo had 6 Te at 2.71 Å (of which 2 Te are now 3.86 Å away), and lies 1.4 Å off the site. At a charge of −3, with one unpaired electron and 63% of the atoms' spin on three Mo, it has 4 Te at 2.50 Å and 2 Mo at 2.56 to 2.62 Å, where Mo had 6 Te at 2.71 Å (of which 2 Te are now 3.83 Å away), and lies 1.3 Å off the site. At a charge of 0, it has 4 Te at 2.53 Å and 2 Mo at 2.65 Å, where Mo had 6 Te at 2.71 Å (of which 2 Te are now 3.46 Å away), and lies 1.2 Å off the site. At a charge of +1, with one unpaired electron and 61% of the atoms' spin on five Mo, it has 4 Te at 2.49 to 2.55 Å and 2 Mo at 2.61 Å, where Mo had 6 Te at 2.71 Å (of which 2 Te are now 3.56 to 3.62 Å away), and lies 1.3 Å off the site.", "The defect's own relaxation in HSE06 gained 0.13 eV at +2, 0.04 eV at +1, 0.06 eV at 0, 0.04 eV at −1, 0.02 eV at −2, 0.04 eV at −3 and 0.01 eV at −4.", "The following capture's numbers are only for information, and aren't settled, since its level isn't. At a charge of −2 the defect can capture a hole from the valence-band top, which frees 0.69 eV. Its luminescence isn't settled, since too much of its relaxation depends on how the final state lies in the supercell, so these numbers are only for information. The atoms then move, by 3.6 amu^½ Å in mass-weighted distance, and give 0.06 eV to phonons, so the emission peaks at 0.63 eV. They relax too little within the cell for the phonons' energy to be told from noise, but by a classical estimate the band is 0.13 eV wide at half its height at 300 K. As it came, that energy is 19 meV, for a Huang–Rhys factor of 3.3, which is only for information. The two states' parabolas cross 1.6 eV up, which is the classical barrier to capture without light. Any error in HSE06's gap passes into these energies. The two charges' structures weren't found in matching places and orientations, and copies that are alike in the crystal can differ in energy in this supercell at its one k-point. So the final state was relaxed again from its copy nearest the initial structure, and ended 0.10 eV lower. The relaxation above is to the state as first found, and is unsure by at least that difference, which is 159% of it.", "Each layer's mean position in its plane was held, since in a supercell one defect can make whole layers slide, as it couldn't in a large crystal. That near the conduction-band bottom, and at so high a charge, (−2/−3) may not lie in the gap at all, given the error of the correction for the cell's size.", "The search can miss holes that are trapped on separate anions, and the hybrid was given a further start for them only where its notes say so, on one choice of atoms. So a state with several holes may lie lower than any here, by some tenths of an eV or more, which would move or add levels on the valence band's side.", "A further hole began with its spin parallel to the others. ", "This Be has no valence electron left to give once the defect's charge is −2, so at 0 the further holes are on the host's atoms."], "on DD-RSH-CAM": ["Our DFT code then relaxed the perfect cell and eleven of the defect's structures in DD-RSH-CAM, on the same lattice but without dispersion forces. The perfect cell's atoms moved by up to 0.02 Å, which gained 0.09 eV, and the defect's structures were given the same moves beforehand. The valence-band top and the gap of 1.14 eV are DD-RSH-CAM's by our DFT code for the crystal's own cell, whose atoms were relaxed likewise, but on a k-mesh and with its symmetry kept. That widened the gap by 0.01 eV. DD-RSH-CAM's share of exact exchange falls from 100% at short range to 6% at long range, which is the inverse of the crystal's electronic permittivity, and is half way between at 0.4 Å. Where a band edge is made of d levels whose shell isn't full, DD-RSH-CAM's gap can be far too wide: by 1 to 3 eV in the monoxides from MnO to NiO (Liu et al., 2020, J. Phys.: Condens. Matter 32, 015502). In our tests it is 0.7 eV too wide in TiO₂, whose shell is empty, and in LiCoO₂, whose cobalt has no moment, it is 6.5 eV where HSE06 gives 4.2.", "The study in r²SCAN has these doubts. At a charge of −3 the last electron lies on the host, is repelled by the defect, and is bound by less than the conduction-band bottom moves from r²SCAN to HSE06, so that charge isn't counted. At a charge of 0 the larger supercell gave no usable energy for its lowest state, so that charge's energy and levels aren't settled. That charge may be the lowest in mid-gap, so the energy there isn't settled. Whether a charge more negative than −2 is stable isn't known, since that turns on an energy that this method can't give. The hybrid started only from its structures and what those became in the other hybrid, so a level beside a charge of 0 isn't settled here either.", "A charge of −3 isn't counted, since in r²SCAN the last carrier at −3 lies on the host, and is repelled by the defect.", "At each structure's end our DFT code searched for a lower electronic state, with the net spin free. The atoms were held in that search, so it can miss a state that is lower only once they have moved. At a charge of +2 the state that counts is that search's, with opposed moments and no net spin, and lies 0.08 eV below the state with no net spin from which the search began, which is part of its gain on relaxing. At a charge of −4 it found a state 0.16 eV lower, with a net moment of 2.0 μB, which isn't counted, since the host's atoms take moments in it.", "At a charge of 0 the defect was also relaxed from the structure and spin that it first had in HSE06, which gave no clearly lower state that it holds tightly.", "With r²SCAN+rVV10, VASP also relaxed the states that are stable or nearly so in a larger supercell, of 114 atoms whose images lie 15.4 Å apart, and corrected them likewise. That changed their energies by +0.23 eV at +2, +0.05 eV at +1, −0.04 eV at −1, −0.03 eV at −2 and −0.19 eV at −3. In that cell they and the perfect crystal were last relaxed with four k-points in place of one, which by itself changed their energies by up to 0.02 eV. One more state was run in that cell, but at a charge of 0, a filled level lies too near an empty one there to be sure that it holds its electrons, so its energy is less sure. DD-RSH-CAM wasn't run in that cell, and its energies at those charges are given the same changes. A still larger cell might move a level by up to as much again, either way. Any other charge takes the change of the nearest one that was repeated, or of that one's earlier structure where the larger cell chose another.", "As the Fermi level rises through the gap, the defect's charge seems to go from +1 to 0, then −1, then −2, then −3. (+1/0) isn't settled, and came out 0.18 eV above the valence-band top and 0.96 eV below the conduction-band bottom. (0/−1) isn't settled, and came out 0.36 eV above the valence-band top and 0.78 eV below the conduction-band bottom. (−1/−2) isn't settled, and came out 0.69 eV above the valence-band top and 0.45 eV below the conduction-band bottom. (−2/−3) isn't settled, and came out 1.05 eV above the valence-band top and 0.09 eV below the conduction-band bottom.", "Counting from the valence-band top, the study from r²SCAN+rVV10's energies, in HSE06's gap of 1.2 eV, has (+1/0) at 0.29 eV; (0/−1) at 0.50 eV; (−1/−2) at 0.80 eV; (−2/−3) at 1.15 eV. That puts (+1/0) 0.90 eV, (0/−1) 0.68 eV, (−1/−2) 0.39 eV and (−2/−3) 0.04 eV below HSE06's conduction-band bottom. Not all of that study's levels are settled.", "At a charge of −2, with two unpaired electrons and 76% of the atoms' spin on four Mo and two Te, it has 4 Te at 2.52 Å and 2 Mo at 2.62 Å, where Mo had 6 Te at 2.71 Å (of which 2 Te are now 3.66 to 3.72 Å away), and lies 1.3 Å off the site. At a charge of −1, with one unpaired electron and 55% of the atoms' spin on four Mo, it has 4 Te at 2.46 to 2.54 Å and 2 Mo at 2.49 to 2.60 Å, where Mo had 6 Te at 2.71 Å (of which 2 Te are now 3.87 Å away), and lies 1.4 Å off the site. At a charge of −3, with one unpaired electron and 59% of the atoms' spin on three Mo, it has 4 Te at 2.50 Å and 2 Mo at 2.55 to 2.62 Å, where Mo had 6 Te at 2.71 Å (of which 2 Te are now 3.84 Å away), and lies 1.3 Å off the site. At a charge of 0, with two unpaired electrons and 80% of the atoms' spin on six Mo, it has 4 Te at 2.54 Å and 2 Mo at 2.65 Å, where Mo had 6 Te at 2.71 Å (of which 2 Te are now 3.55 Å away), and lies 1.3 Å off the site. At a charge of +1, with one unpaired electron and 71% of the atoms' spin on six Mo, it has 4 Te at 2.50 to 2.56 Å and 2 Mo at 2.61 Å, where Mo had 6 Te at 2.71 Å (of which 2 Te are now 3.58 to 3.63 Å away), and lies 1.4 Å off the site.", "The defect's own relaxation in DD-RSH-CAM gained 0.10 eV at +2, 0.04 eV at +1, 0.01 eV at 0, 0.04 eV at −1, 0.02 eV at −2, 0.04 eV at −3 and 0.01 eV at −4.", "The following capture's numbers are only for information, and aren't settled, since its level isn't. At a charge of −2 the defect can capture a hole from the valence-band top, which frees 0.69 eV. Its luminescence isn't settled, since too much of its relaxation depends on how the final state lies in the supercell, so these numbers are only for information. The atoms then move, by 4.1 amu^½ Å in mass-weighted distance, and give 0.03 eV to phonons, so the emission peaks at 0.66 eV. They relax too little within the cell for the phonons' energy to be told from noise, but by a classical estimate the band is 0.10 eV wide at half its height at 300 K. As it came, that energy is 30 meV, for a Huang–Rhys factor of 1.1, which is only for information. The two states' parabolas cross 3.3 eV up, which is the classical barrier to capture without light. Any error in DD-RSH-CAM's gap passes into these energies. The two charges' structures weren't found in matching places and orientations, and copies that are alike in the crystal can differ in energy in this supercell at its one k-point. So the final state was relaxed again from its copy nearest the initial structure, and ended 0.10 eV lower. The relaxation above is to the state as first found, and is unsure by at least that difference, which is 319% of it.", "Each layer's mean position in its plane was held, since in a supercell one defect can make whole layers slide, as it couldn't in a large crystal. That near the conduction-band bottom, and at so high a charge, (−2/−3) may not lie in the gap at all, given the error of the correction for the cell's size.", "The search can miss holes that are trapped on separate anions, and the hybrid was given a further start for them only where its notes say so, on one choice of atoms. So a state with several holes may lie lower than any here, by some tenths of an eV or more, which would move or add levels on the valence band's side."]}, "run_times": ["HSE06 single point, with a search for lower states, in our DFT code (54 atoms): 388 s on 8 vCPUs (AMD EPYC).", "HSE06 relaxation, with a search for lower states, in our DFT code, 13 runs (54 atoms): 198 to 4,257 s each on 8 vCPUs (AMD EPYC, Intel Xeon).", "HSE06 band edges of the host in our DFT code (6 atoms): 5 s on 16 vCPUs (AMD EPYC).", "HSE06 relaxation of the host's own cell in our DFT code (6 atoms): 12 s on 8 vCPUs (AMD EPYC).", "HSE06 band edges of the host in our DFT code (6 atoms): 23 s on 8 vCPUs (Intel Xeon).", "DD-RSH-CAM single point, with a search for lower states, in our DFT code (54 atoms): 519 s on 8 vCPUs (AMD EPYC).", "DD-RSH-CAM relaxation, with a search for lower states, in our DFT code, 12 runs (54 atoms): 305 to 13,864 s each on 8 vCPUs (AMD EPYC, Intel Xeon).", "DD-RSH-CAM band edges of the host in our DFT code (6 atoms): 8 s on 16 vCPUs (AMD EPYC).", "DD-RSH-CAM relaxation of the host's own cell in our DFT code (6 atoms): 12 s on 8 vCPUs (AMD EPYC).", "DD-RSH-CAM band edges of the host in our DFT code (6 atoms): 22 s on 8 vCPUs (Intel Xeon).", "HSE06 single point, with a search for lower states, in our DFT code (54 atoms): 26 s on one H100.", "HSE06 relaxation, with a search for lower states, in our DFT code (54 atoms): 59 s on one H100.", "DD-RSH-CAM single point, with a search for lower states, in our DFT code (54 atoms): 44 s on one H100.", "DD-RSH-CAM relaxation, with a search for lower states, in our DFT code (54 atoms): 88 s on one H100.", "HSE06 single point of a reference in our DFT code, 2 runs (1 to 2 atoms): 11 to 12 s each on 8 vCPUs (AMD EPYC).", "r²SCAN+rVV10 single point, with a search for lower states, in our DFT code, 6 runs (54 atoms): 181 to 1,120 s each on 8 vCPUs (AMD EPYC, AMD EPYC 9755, Intel Xeon).", "r²SCAN+rVV10 single point of a reference in our DFT code, 2 runs (1 to 2 atoms): 4 s each on 8 vCPUs (AMD EPYC).", "G₀W₀ of the host in our DFT code (6 atoms): 19 s on 16 vCPUs (AMD EPYC).", "G₀W₀ of a doped supercell in our DFT code (54 atoms): 112 s on 16 vCPUs (AMD EPYC)."]}